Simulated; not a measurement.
{"formula": "La2IrGa7", "space_group": "P-4m2", "property": "optical response and colour of a metal", "method": {"name": "r²SCAN", "program": "dft", "known_error": "In our tests on 21 metals, its reflectance near 633 nm missed the measured one by 4 percentage points in the median, but by 19 to 28 in copper, TiN and AuAl₂, and in an earlier test by 38 in VN."}, "notes": ["The spectrum is that of independent particles, without local fields or spin–orbit coupling. The free electrons' damping isn't calculated, but taken as 0.1 eV. The transitions between bands are smeared by 0.1 eV, and their lifetimes, which would smooth peaks and dips, are left out.", "A reflectance is a flat surface's at normal incidence, and the colour is that of its mirror reflection in daylight. They and ε are means over polarisations. The film is free-standing and has that mean ε, and the sunlight is AM1.5G. The sphere is far smaller than the wavelength, and a value for a range is a mean over photon energy.", "r²SCAN misplaces the f levels of La, so the transitions from or to them are unreliable.", "The lowest plasmon is taken as the first energy at which ε₁ rises through zero with an ε₂ under 2, or under 5 if that zero is sharp. The strongest peak of energy loss can lie far higher. Over 8 eV ε₁ often grazes zero, so the plasmon can be many eV wide, and another zero could have counted. Its energy hasn't been tested against measurement."], "values": {"unscreened_plasma_energy_of_free_electrons_eV": 3.26, "least_unscreened_plasma_energy_over_polarisations_eV": 2.25, "polarisation_of_plasmon_and_onset": "across c", "lowest_plasmon_eV": 13.87, "interband_onset_eV": null, "reflectance_percent": {"450 nm": 55, "550 nm": 63, "633 nm": 65, "650 nm": 64}, "permittivity_at_633_nm": {"ε1": -5.2, "ε2": 36}, "interband_ε2": {"0.5 eV": 59, "0.75 eV": 48, "1 eV": 44, "1.25 eV": 33, "1.5 eV": 34, "2 eV": 34, "3 eV": 15, "5 eV": 8.9}, "plasmonic_quality_−ε1/ε2_at_633_nm": 0.14, "colour_CIELAB": {"L*": 83, "a*": -1, "b*": 7, "C*": 7}, "sunlight_absorbed_by_an_opaque_piece_percent": 39, "daylight_through_a_10_nm_film_percent": 16, "width_of_hyperbolic_range_eV": 0.0, "absorption_of_a_small_sphere_in_water_um2_per_um3": {"400 to 700 nm": 13, "700 to 1350 nm": 3.8}, "mean_interband_ε2_from_800_to_2500_nm": 42}, "structure": {"cell": {"a": 4.307, "c": 10.635}, "sites": [["La", "2g", 0, 0.5, 0.2448], ["Ir", "1a", 0, 0, 0], ["Ga", "1b", 0.5, 0.5, 0], ["Ga", "1c", 0.5, 0.5, 0.5], ["Ga", "1d", 0, 0, 0.5], ["Ga", "2g", 0, 0.5, 0.6367], ["Ga", "2g", 0, 0.5, 0.8746]], "relaxed_in": "r²SCAN", "starting_structure": "a calculated one from the Alexandria database"}, "ground_state": {"method": "r²SCAN", "program": "dft", "energy_above_hull_meV_per_atom": 85, "magnetic_order": "none"}, "notes_on_the_results": {"notes": ["The free electrons' plasma energy is 3.26 eV (3.7 across c and 2.3 along c). The plasmon is given for light polarised across c, where the crystal conducts best. That polarisation's ε₁ first rises through zero at 1.22 eV, but with an ε₂ of 34 that is too damped to count as a plasmon. The lowest zero that is sharp, or has little loss, is the plasmon at 13.87 eV.", "For light polarised across c, the ε₂ of the transitions between bands is already over 1 at 0.3 eV, the lowest energy that is looked at, so no onset is given. A clear window, in which it stays under 1 just above the plasmon, is looked for only where the plasmon lies under 5 eV.", "At 633 nm, depending on the polarisation, it reflects 67% across c and 61% along c, a contrast of 6 points.", "The absorption of a small sphere of it in water has no strong, clear peak between 0.5 and 5 eV, but rises to 58 μm² per μm³ by 5 eV. The sphere's plasmon needs ε₁ near −3.5 and a small ε₂.", "From 2.73 eV to 3.70 eV, ε₁ is negative for one polarisation and positive for another, and that is the widest of several such stretches. But to count as hyperbolic it has to be larger in size than ε₂ in both, and no such range is 0.05 eV wide. Within that stretch it comes nearest at 3.08 eV, where ε is −5.8 + 15i across c and 2.4 + 15i along c."]}, "run_times": {"this_property": ["r²SCAN single point with independent-particle optics (10 atoms, 294 k-points, 147-point k-mesh for the optics, 153 bands, k·p interpolation between the k-points): 2.6 min on 4 vCPUs (Intel Xeon)."]}}